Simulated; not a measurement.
{"formula": "Zr5Ga2C3", "space_group": "R-3m", "property": "plasma frequency and Fermi velocity", "method": {"name": "r²SCAN", "program": "The DFT code and BoltzTraP2 26.3.1", "known_error": "In our tests on 28 metals, its plasma frequencies missed the measured ones by 13% in the median and were mostly too high, most of all in the magnets Fe and FeSn, at 1.7 and 2.6 times the measured."}, "notes": ["BoltzTraP2 interpolated the bands from 391 irreducible k-points. The sums over the Fermi surface are at 300 K, without spin–orbit coupling. The plasma frequency is Drude's, unscreened. All electrons are taken to have one mean free path λ, which isn't calculated. Correlations that make electrons heavier are left out."], "values": {"plasma_frequency_eV": 3.68, "rms_fermi_velocity_1e5_m_per_s": 5.67, "resistivity_times_mean_free_path_1e-16_ohm_m2": 21.1, "lowest_plasma_frequency_eV": 1.6, "highest_plasma_frequency_eV": 4.36, "resistivity_times_mean_free_path_along_best_axis_1e-16_ohm_m2": 15.2, "resistivity_times_mean_free_path_along_worst_axis_1e-16_ohm_m2": 91.1}, "structure": {"cell": {"a": 3.34, "c": 50.445}, "sites": [["Zr", "3a", 0, 0, 0], ["Zr", "6c", 0, 0, 0.1918], ["Zr", "6c", 0, 0, 0.2819], ["Ga", "6c", 0, 0, 0.0967], ["C", "3b", 0, 0, 0.5], ["C", "6c", 0, 0, 0.3614]], "relaxed_in": "r²SCAN", "starting_structure": "a calculated one, made by putting other elements into a structure from the Materials Project or the Crystallography Open Database and relaxing it with the learned potential PET-OMat"}, "ground_state": {"method": "r²SCAN", "program": "dft", "energy_above_hull_meV_per_atom": 16, "magnetic_order": "none"}, "notes_on_the_results": {"notes": ["The plasma frequency is 4.36 eV in the ab plane and 1.60 along c, with a root mean square of 3.68.", "The resistivity times λ is 15.2 × 10⁻¹⁶ Ω m² in the ab plane and 91.1 along c, with a harmonic mean of 21.1."]}, "run_times": {"this_property": ["r²SCAN single point with band energies (10 atoms, 361 k-points, bands at 52 k-points): 10 s on 4 vCPUs (AMD EPYC).", "r²SCAN single point with band energies, 4 runs (10 atoms, 361 k-points): from 8 s (bands at 132 k-points) to 16 s (bands at 391 k-points) on 16 vCPUs (AMD EPYC), summing to 44 s.", "BoltzTraP2, band interpolation and Boltzmann transport, 3 runs (10 atoms, 5 bands): from 4 s (52 irreducible k-points) to 5 s (391 irreducible k-points) on 4 vCPUs (AMD EPYC), summing to 13 s.", "Together these used 13 vCPU-minutes."]}}